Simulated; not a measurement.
{"formula": "As2O3", "space_group": "P2_1/c", "property": "Seebeck coefficient against doping and temperature", "of": {"carriers": "electrons"}, "method": {"name": "Boltzmann equation at a constant relaxation time, on HSE06's bands with spin–orbit coupling, as our own script fitted them to its levels and r²SCAN's", "program": "The DFT code and BoltzTraP2 26.3.1", "known_error": "In our only tests with gaps over 1 eV in r²SCAN, on three oxides and TiCoSb, whose gaps reach 2.2 eV, it fell short of all 14 measured coefficients, typically by a third. Our checks add no k-points between the lines that a note describes, so a value can occasionally be off by several times what they show, above all where many bands cross near an edge, as in a supercell."}, "notes": ["Each mass is that of one parabolic band with as many electrons and the same conductivity or Seebeck coefficient.", "The values without an axis are for grains of all orientations side by side. In so low a symmetry the axes are the conductivity's principal ones, which are found anew at each doping and temperature.", "While one sign of carrier conducts, the coefficient depends on how the relaxation time changes with energy, and not on its length. The second set of values has scattering in proportion to the density of states, which in doped crystals missed measurements by more, nearly always falling short, and sometimes had the wrong sign.", "Doping only moves the Fermi level in the static crystal's bands, which is crude at 10²¹ per cm³. Phonon drag and polarons are left out, and whether the crystal can be so doped or so heated isn't calculated.", "The remaining notes are on the crystal's structure and ground state.", "A real form can lie above another if it is made at high pressure or temperature. DFT can also misrank two forms, as r²SCAN puts rutile above anatase, and hcp Co above bcc.", "The gap in r²SCAN+rVV10 is typically 20 to 30% too narrow, by our tests."], "caution": "The crystal's structure or ground state is in some doubt; see the notes after the results.", "values": {"net_doping_per_cm3": [1e+18, 1e+19, 1e+20, 1e+21], "seebeck_coefficient_microvolt_per_K": {"300 K": [-564, -367, -184, -68], "600 K": [-673, -475, -282, -121], "900 K": [-733, -535, -339, -158]}, "seebeck_coefficient_with_scattering_by_density_of_states_microvolt_per_K": {"300 K": [-505, -309, -127, -5], "600 K": [-596, -398, -205, -50], "900 K": [-658, -460, -264, -95]}, "seebeck_coefficient_by_axis_microvolt_per_K": {"best conducting": {"300 K": [-567, -371, -187, -74], "600 K": [-678, -480, -288, -124], "900 K": [-736, -538, -342, -160]}, "second": {"300 K": [-559, -362, -179, -47], "600 K": [-656, -458, -265, -99], "900 K": [-712, -514, -318, -138]}, "third": {"300 K": [-563, -366, -182, -77], "600 K": [-684, -486, -294, -141], "900 K": [-752, -554, -358, -180]}}, "conductivity_over_relaxation_time_1e18_per_ohm_m_s": {"300 K": [0.028, 0.28, 2.7, 21], "600 K": [0.023, 0.23, 2.3, 18], "900 K": [0.019, 0.19, 1.9, 16]}, "conductivity_over_relaxation_time_by_axis_1e18_per_ohm_m_s": {"best conducting": {"300 K": [0.047, 0.47, 4.6, 38], "600 K": [0.04, 0.4, 3.9, 33], "900 K": [0.033, 0.33, 3.3, 28]}, "second": {"300 K": [0.026, 0.25, 2.4, 16], "600 K": [0.019, 0.19, 1.9, 13], "900 K": [0.014, 0.14, 1.4, 11]}, "third": {"300 K": [0.013, 0.13, 1.2, 9.3], "600 K": [0.011, 0.11, 1.0, 8.8], "900 K": [0.0092, 0.092, 0.91, 8.3]}}, "fermi_level_above_the_conduction_band_bottom_eV": {"300 K": [-0.1, -0.04, 0.03, 0.16], "600 K": [-0.27, -0.15, -0.03, 0.14], "900 K": [-0.47, -0.29, -0.11, 0.1]}, "conductivity_mass_in_electron_masses": {"300 K": [0.99, 1.0, 1.0, 1.3], "600 K": [1.2, 1.2, 1.2, 1.6], "900 K": [1.5, 1.5, 1.5, 1.8]}, "seebeck_mass_in_electron_masses": {"300 K": [1.7, 1.7, 1.8, 2.3], "600 K": [2.0, 2.0, 2.1, 2.3], "900 K": [2.1, 2.1, 2.1, 2.2]}, "highest_power_factor_over_relaxation_time_1e10_W_per_m_K2_s": {"300 K": 10, "600 K": 27, "900 K": 40}, "doping_at_that_power_factor_per_cm3": {"300 K": 4e+20, "600 K": 7e+20, "900 K": 9e+20}, "seebeck_coefficient_at_that_power_factor_microvolt_per_K": {"300 K": -98, "600 K": -146, "900 K": -169}, "with_a_coefficient_of_at_least_100_microvolt_per_K": {"highest_power_factor_over_relaxation_time_1e10_W_per_m_K2_s": {"300 K": 10}, "doping_at_that_power_factor_per_cm3": {"300 K": 4e+20}, "seebeck_coefficient_at_that_power_factor_microvolt_per_K": {"300 K": -103}}, "gap_of_these_bands_eV": 4.45}, "structure": {"cell": {"a": 8.027, "b": 4.553, "c": 10.67, "beta": 124.91}, "sites": [["As", "4e", 0.0542, 0.2282, 0.3755], ["As", "4e", 0.4208, 0.673, 0.3057], ["O", "4e", 0.0958, 0.611, 0.8145], ["O", "4e", 0.1675, 0.6377, 0.1314], ["O", "4e", 0.4606, 0.0525, 0.2865]], "relaxed_in": "r²SCAN+rVV10", "starting_structure": "a measured one from the Crystallography Open Database"}, "ground_state": {"method": "r²SCAN+rVV10", "program": "dft", "energy_above_hull_meV_per_atom": 7, "magnetic_order": "none"}, "notes_on_the_results": {"notes": ["The bands are r²SCAN's, corrected by a fit to HSE06's own levels at 36 k-points. Near the edges the fit misses a point that is left out of it by about 2 meV, on average.", "The bands have a gap of 4.45 eV, against a gap of 3.68 eV in r²SCAN with spin–orbit coupling.", "Within 0.3 eV of their bottom, the conduction bands have minima at a point near k = (0.5, 0.31, 0) (2 valleys) and at the zone-boundary point k = (0.5, 0.5, −0.5) (one valley, 0.23 eV higher). Here k is in the reciprocal axes of the conventional cell. Valleys with a barrier of under 15 meV between them count as one. Where two bands cross, the interpolation can make the crossing look like a valley.", "The sums count the calculated bands' states within 1.2 eV of the band edges, with BoltzTraP2's limit on the Fermi function's argument (fd._FD_XMAX) set to 60. For the second set, our script finds the mean squared velocity at each energy in bins of 0.005 meV, on up to eight randomly shifted k-meshes.", "BoltzTraP2 interpolated the bands from 666 k-points that symmetry leaves distinct, and misses further points near the edges by about 1 meV. The crystal's lattice planes lie up to 8.7 Å apart, so each k-point near a band edge was put on a line of 12 across the zone, at right angles to those planes. As a check, the sums were repeated with lines of half as many, and with a Fourier series that is smoother from one line to the next, each time with other random shifts. That changes the given tables of Seebeck coefficients and conductivities by 2% or less, with a coefficient's size taken as at least 86 μV/K and at most 500.", "The highest power factor is sought among the dopings of 10¹⁷ to 10²¹ per cm³ that give the coefficient the carriers' own sign, and leave the Fermi level within 0.5 eV of the gap. At 300 K its coefficient is under 100 μV/K in size, so the carriers' own conduction of heat would leave a poor thermoelectric.", "The remaining notes are on the crystal's structure and ground state.", "The crystal lies 7 meV per atom above another structure of this formula, a measured one (COD 9009693) in space group P2_1/c too but with its atoms arranged differently."]}, "run_times": {"this_property": ["r²SCAN single point, 2 runs (20 atoms): 7 s (32 k-points) and 23 s (120 k-points) on 4 vCPUs.", "r²SCAN single point with band energies (20 atoms, 32 k-points, bands at 93 k-points): 8 s on 16 vCPUs (AMD EPYC).", "r²SCAN single point with band energies (20 atoms, 32 k-points, bands at 28 k-points): 29 s on 4 vCPUs (Intel Xeon Platinum 8488C).", "r²SCAN+SOC single point with band energies, 8 runs (20 atoms, 32 k-points): from 14 s (bands at 6 k-points) to 51 s (bands at 78 k-points) on 16 vCPUs (AMD EPYC), summing to 4.2 min.", "Gaussian-process model of a hybrid's correction to the bands, 3 runs: 1 to 2 s each on 4 vCPUs (AMD EPYC), summing to 4 s.", "HSE06+SOC single point with band energies, 3 runs (20 atoms, 12 k-points, light settings): from 73 s (bands at 9 k-points) to 1.7 min (bands at 12 k-points) on 32 vCPUs (AMD EPYC), summing to 4.3 min.", "r²SCAN+SOC single point with band energies, 6 runs (20 atoms, 32 k-points, bands at 68 k-points): 50 s to 4.1 min each on 16 vCPUs (Intel Xeon), summing to 9.2 min.", "BoltzTraP2, band interpolation and Boltzmann transport, 3 runs (20 atoms, 10 bands): from 12 s (380 irreducible k-points) to 14 s (666 irreducible k-points) on 4 vCPUs (AMD EPYC), summing to 38 s.", "BoltzTraP2, band interpolation and search for valleys (20 atoms, 10 bands, 264 irreducible k-points): 3 s on 4 vCPUs (AMD EPYC).", "Together these used 6.0 vCPU-hours."]}}